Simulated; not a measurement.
{"formula": "Cs2LiIr(CN)6", "space_group": "Fm-3m", "property": "Bader charges", "method": {"name": "r²SCAN, with Bader's analysis of the density", "program": "our DFT code", "known_error": "In our tests on over 100 crystals, our DFT code's and VASP's mean charges of an element differed by 0.01 e in the median, and by about 0.3 e at most, in perchlorates, where our DFT code's match a calculation with all the electrons."}, "notes": ["A Bader charge is not an oxidation state: in a salt it's usually smaller, and in an alloy it also counts how the atoms share the space.", "Our own script averages the atoms' charges, and gives any maximum of the density on a bond between two like atoms of a non-metal or metalloid to those atoms.", "The values leave out spin–orbit coupling.", "The remaining notes are on the crystal's structure and ground state.", "The gap in r²SCAN is typically 20 to 30% too narrow, by our tests.", "With spin–orbit coupling a gap in r²SCAN is usually too narrow, so it needn't be nearer the real one than the gap without."], "values": {"mean_charges_e": {"Cs": 0.93, "Li": 0.92, "Ir": 1.09, "C": 0.81, "N": -1.45}, "mean_basin_volumes_Å3": {"Cs": 42.2, "Li": 3.1, "Ir": 14.1, "C": 11.1, "N": 22.5}}, "structure": {"cell": {"a": 10.719}, "sites": [["Cs", "8c", 0.25, 0.25, 0.25], ["Li", "4a", 0, 0, 0], ["Ir", "4b", 0.5, 0.5, 0.5], ["C", "24e", 0.3127, 0, 0], ["N", "24e", 0.2043, 0, 0]], "relaxed_in": "r²SCAN", "starting_structure": "a measured one from the Crystallography Open Database"}, "ground_state": {"method": "r²SCAN", "program": "our DFT code", "energy_above_hull_meV_per_atom": 14, "magnetic_order": "none"}, "run_times": {"this_property": ["Our DFT code, r²SCAN single point with Bader charges (16 atoms, 5×5×5 k-mesh): 12 s on 4 vCPUs (AMD EPYC)."]}}